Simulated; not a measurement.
{"formula": "CaLaIrCu", "space_group": "Amm2", "property": "Bader charges", "method": {"name": "r²SCAN, with Bader's analysis of the density", "program": "our DFT code", "known_error": "In our tests on over 100 crystals, our DFT code's and VASP's mean charges of an element differed by 0.01 e in the median, and by about 0.3 e at most, in perchlorates, where our DFT code's match a calculation with all the electrons."}, "notes": ["A Bader charge is not an oxidation state: in a salt it's usually smaller, and in an alloy it also counts how the atoms share the space.", "Our own script averages the atoms' charges, and gives any maximum of the density on a bond between two like atoms of a non-metal or metalloid to those atoms.", "Electrons between the atoms, as in an electride, count as an atom's unless the density has a maximum there.", "The values leave out spin–orbit coupling."], "structure": {"cell": {"a": 4.623, "b": 4.145, "c": 9.944}, "sites": [["Ca", "2a", 0, 0, 0], ["La", "2b", 0.5, 0, 0.2843], ["Ir", "2b", 0.5, 0, 0.5861], ["Cu", "2a", 0, 0, 0.6976]], "relaxed_in": "r²SCAN", "starting_structure": "a calculated one from the Alexandria database"}, "values": {"mean_charges_e": {"Ca": 1.33, "La": 1.28, "Ir": -1.78, "Cu": -0.83}, "mean_basin_volumes_Å3": {"Ca": 14.7, "La": 24.8, "Ir": 32.6, "Cu": 23.2}}, "ground_state": {"method": "r²SCAN", "program": "our DFT code", "energy_above_hull_meV_per_atom": 54, "magnetic_order": "none"}, "notes_on_the_results": {"notes": ["The remaining notes are on the crystal's structure and ground state.", "Another structure of this formula, one from OQMD in space group Amm2 too but with its atoms arranged differently, lies 50 meV per atom below the crystal."]}, "run_times": {"this_property": ["Our DFT code, r²SCAN single point with Bader charges (4 atoms, 2,352 k-points): 72 s on 4 vCPUs (Intel Xeon)."]}}